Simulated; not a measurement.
{"formula": "La2TiPdAs2O2", "space_group": "P-4m2", "property": "band gap", "method": {"name": "HSE06, without phonons or spin–orbit coupling, but for the values that name the coupling", "program": "dft", "known_error": "We have no test on such crystals, and in our tests on nine compounds of Pd, Pt or Ir without moments, none an oxide, fluoride or chloride, HSE06 missed the measured gap by 0.3 eV on average, either way."}, "notes": ["HSE06's band edges were sought on its k-mesh, at points where the ground state's bands lie at or near their edges, and where its own levels pointed to a narrower gap. So a place that symmetry doesn't fix is usually taken from those bands, and is only rough.", "Coordinates of k are in the reciprocal axes of the conventional cell."], "values": {"band_gap_eV": 0.62, "gap_type": "indirect", "valence_top_at": "Γ", "conduction_bottom_at": "near k = (0.43, 0.43, 0)", "least_direct_gap_eV": 0.82, "least_direct_gap_at": "Γ", "band_gap_with_spin_orbit_eV": 0.6}, "structure": {"cell": {"a": 4.114, "c": 9.058}, "sites": [["La", "2g", 0, 0.5, 0.3671], ["Ti", "1a", 0, 0, 0], ["Pd", "1b", 0.5, 0.5, 0], ["As", "2g", 0, 0.5, 0.8351], ["O", "1c", 0.5, 0.5, 0.5], ["O", "1d", 0, 0, 0.5]], "relaxed_in": "r²SCAN", "starting_structure": "a calculated one from the Open Quantum Materials Database"}, "ground_state": {"method": "r²SCAN", "program": "dft", "energy_above_hull_meV_per_atom": 0, "band_gap_eV": 0.28, "magnetic_order": "none"}, "notes_on_the_results": {"notes": ["The gap with spin–orbit coupling is HSE06's, less the 0.02 eV that the coupling takes from the gap in r²SCAN on this structure."]}, "run_times": {"this_property": ["HSE06 single point with band energies, 2 runs (8 atoms, 147 k-points): 26 s (bands at 7 k-points) and 26 s (bands at 5 k-points) on 16 vCPUs (AMD EPYC).", "HSE06 single point (8 atoms, 147 k-points): 19 s on 16 vCPUs (AMD EPYC).", "r²SCAN+SOC single point with band energies (8 atoms, 100 k-points, with a search for the band edges over many further k-points): 26 s on 16 vCPUs (AMD EPYC).", "Together these used 26 vCPU-minutes.", "Of these, the runs added for a study of the band edges with spin–orbit coupling (methods run: r²SCAN+SOC) used 6.9 vCPU-minutes.", "A calculation may also rest on runs that weren't added for it."]}}